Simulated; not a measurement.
{"property": "adsorption energy", "adsorbate": "Si(nPr)Cl3", "adsorbate_name": "trichloro(propyl)silane", "adsorbate_formula": "C3H7Cl3Si", "surface": "bare Cu(111)", "series": ["Adsorption of Si(nPr)Cl3 on the close-packed faces of bare metals, changing the metal", "Adsorption of Si(nPr)Cl3 on the metals, nitrides and oxides that meet in selective deposition, changing the surface"], "definition": "The energy of the slab with one adsorbate, less those of the relaxed clean slab and the free adsorbate, so that a negative one means binding. It has no zero-point, thermal or spin–orbit term.", "method": "Plane-wave PAW DFT in our DFT code, with a dipole correction and Gaussian smearing of 0.2 eV, extrapolated to none. r²SCAN+rVV10 relaxed the slabs at a cutoff of 570 eV with a shifted 2×2 mesh, and their energies are single points with a shifted 4×4 mesh. rev-vdW-DF2 and vdW-DF2 each relaxed the lowest structure and its references again, with no search of its own (so a looser form may be lower in it) and with the slab scaled to its own lattice, at 510 eV (570 for vdW-DF2). VASP 6.6.1 repeated the main single points at 600 eV, from two starts of the spins and with a free moment. In at least one of VASP's single points the second start didn't finish, so the first was taken. The free adsorbate is in a box, at Γ with 0.01 eV of smearing, relaxed from a conformer that the learned potential OrbMol chose. Our DFT code's cutoffs are the middle of a smooth edge, and its single points have its search for lower electronic states. The slab's runs have no spin.", "slab": "The slab was cut from the bulk crystal, with 4 atomic layers. The lowest 2 are held at the bulk's places. Its cell has 64 Cu, and one adsorbate on one side, which is 1.14 per nm².", "search": "The learned potential PET-MAD with D3 and another learned potential proposed poses from 240 starts and 48 further moves. DFT took a few steps in 13 trials, and went on to relax 6. The search was for the whole molecule, and didn't look for its reactions, whose products may lie much lower. Starts were put in contact, so a barrier may lie between the gas and a structure here.", "known_errors": "Against 16 measured energies of NH₃ and small organic molecules on Cu, Ag, Au and Pt, r²SCAN+rVV10 failed our check. It missed them by 0.22 eV on average (31% of their mean), always binding too strongly, and changes between like cases by 0.22 eV (42%). The other methods' errors in the energies were 11% in rev-vdW-DF2, 34% in vdW-DF2 and 55% in RPBE (4 cases). None of those adsorbates had Cl or Si. Against the RPA on its own structures, on Cu, Ru, Mo and TiN, r²SCAN+rVV10 bound molecules more strongly by 0.42 eV on average (44%, in 38 cases), and atoms and radicals by 0.45 eV (12%, in 17). rev-vdW-DF2 did so by 21% and 13%. In 70 random cases, two searches that were at least as thorough as this one differed by over 0.05 eV in five (by up to 1.2 eV, or about 50%), and in a sixth only one of them found a minimum with the molecule whole. So a lower structure is missed in a few per cent or more. In 25 cases, 1.3 to 2 times the area moved the energy by 0.02 eV on average (1%), and 0.19 at most. On ten metallic faces two more held layers moved CO's and O's energies by 0.06 eV on average (2%), and by 0.13 at most.", "adsorption_energy_eV": {"r²SCAN+rVV10": -0.75, "rev-vdW-DF2": -0.59, "vdW-DF2": -0.54, "r²SCAN+rVV10 in VASP": -0.77}, "agreement": "The 3 functionals agree on the sign. They span 0.21 eV, or 28% of r²SCAN+rVV10's value.", "lower_product_from_another_start": {"about": "So in r²SCAN+rVV10 the whole adsorbate is at best metastable. The barrier to this wasn't calculated and may be high, and other products may lie lower.", "binding": "It is split into C3H7Cl2Si (bonded to the surface's Cu) and Cl (bonded to the surface's Cu). Within the adsorbate 1 Si–Cl bond opened.", "energy_from_the_same_zero_eV": {"r²SCAN+rVV10": -1.55, "rev-vdW-DF2": -1.14, "vdW-DF2": -0.52}}, "log10_of_the_desorption_rate_per_s": {"about": "Only an estimate, which takes the binding energy for the barrier. Its prefactor of 1e16 per second is assumed, and could be off by two or three powers of ten. Each 0.1 eV of error in the energy is about another, and r²SCAN+rVV10 mostly binds too strongly, so the true rate is probably higher, and may lie outside the range. A reaction may come first.", "150 °C": {"r²SCAN+rVV10": 7, "range_over_the_functionals": [7, 10]}, "300 °C": {"r²SCAN+rVV10": 9, "range_over_the_functionals": [9, 11]}}, "in_r²SCAN+rVV10": {"geometry": {"about": "A bond here is a distance within 0.4 Å of the sum of two covalent radii, or 0.3 Å with H, and a partial one within about 0.7 Å.", "binding": "Its Cl is near enough to the surface's Cu for a long or partial bond.", "bonds_to_the_surface": {"adsorbate Cl (which had bonds to 1 Si) to surface Cu": {"ang": [2.91], "bond_index_ICOBI": [0.04]}}, "height_of_its_lowest_Cl_over_the_outermost_Cu_ang": 2.9, "its_most_changed_bonds_free_and_adsorbed_ang": {"Si–Cl": [[2.041, 2.058], [2.04, 2.049], [2.042, 2.04]]}, "largest_move_in_the_slab_but_for_H_ang": {"Cu": 0.03}, "shortest_distance_to_its_periodic_images_ang": 3.75}, "parts_of_the_energy_eV": {"straining_the_slab": 0.01, "straining_the_adsorbate": 0.02, "between_its_periodic_images_without_the_slab": -0.03, "joining_the_two_in_those_shapes": -0.75}, "rVV10's_term_within_the_whole_eV": -0.55, "bader_charges_e": {"net_on_the_adsorbate's_atoms": -0.06, "at_its_closest_bonds_before_and_after": {"adsorbate Cl (which had bonds to 1 Si)": [-0.78, -0.78], "surface Cu": [-0.03, 0.03]}}, "dipole_of_the_free_adsorbate_debye": 2.16, "work_function_clean_and_covered_eV": [4.93, 4.42], "d_band_centre_of_the_clean_site_from_the_fermi_level_eV": {"Cu": -2.6}, "structure": {"about": "In Å, from the slab's nearest atom, with z along the outward normal.", "cell_ang": [[10.07, 0.0, 0.0], [-5.035, 8.721, 0.0], [0.0, 0.0, 27.0]], "adsorbate": ["Si -1.33 -0.68 3.82", "C 1.26 2.63 3.48", "C -0.04 1.86 3.61", "C 0.17 0.35 3.47", "H 1.75 2.40 2.52", "H 1.96 2.36 4.27", "H 1.10 3.71 3.51", "H -0.52 2.09 4.57", "H -0.74 2.19 2.83", "H 0.95 0.00 4.15", "H 0.52 0.10 2.45", "Cl -1.09 -2.60 3.14", "Cl -1.72 -0.75 5.82", "Cl -3.00 0.10 2.91"], "nearest_atoms_of_the_slab": ["Cu 0.00 0.00 0.00", "Cu 1.25 2.18 0.01", "Cu -1.26 2.19 0.01", "Cu -2.53 0.00 0.04", "Cu -1.26 -2.19 0.03", "Cu 2.51 0.00 0.01", "Cu 3.77 2.18 0.01", "Cu 2.51 4.36 0.01", "Cu 1.26 -2.18 0.01", "Cu -5.05 0.00 0.00", "Cu -0.01 4.36 0.02", "Cu -3.79 2.19 0.01", "Cu 0.00 -4.37 0.01", "Cu -3.79 -2.19 0.01"]}}, "as_the_other_functionals_relaxed_it": {"rev-vdW-DF2": {"lattice_longer_by_percent": 1.3, "binding": "No atom of it is within bonding distance of the surface, and it has no ordinary hydrogen bond.", "distance_from_its_Cl_to_Cu_ang": 3.12}, "vdW-DF2": {"lattice_longer_by_percent": 5.4, "binding": "No atom of it is within bonding distance of the surface, and it has no ordinary hydrogen bond.", "distance_from_its_Cl_to_Cu_ang": 3.49}}, "orbital_levels_from_the_vacuum_eV": {"about": "An empty level within 1.2 eV of the vacuum is left out.", "r²SCAN+rVV10": {"free_adsorbate": {"highest_filled": -7.87}}}, "runs_below": "They are those on the slab with its adsorbate, and any that ran out of memory. The references' had like inputs, and are left out with their warnings. The first steps were stopped after six on purpose, which our DFT code can call a failure.", "run_times": ["relaxations with a learned potential, and not DFT (78 atoms): 30 s on one shared H100.", "search for poses with the learned potential PET-MAD-S 1.6.0 and D3 (78 atoms): 1,221 s on 16 vCPUs (AMD EPYC).", "r²SCAN+rVV10 first steps from several poses in our DFT code, 4 runs (78 atoms): 492 to 1,159 s each on 8 vCPUs (AMD EPYC).", "r²SCAN+rVV10 relaxation in our DFT code, 5 runs (78 atoms): 99 to 813 s each on 8 vCPUs (AMD EPYC).", "r²SCAN+rVV10 single point in our DFT code, 3 runs (78 atoms): 260 to 585 s each on 16 vCPUs (AMD EPYC).", "rev-vdW-DF2 relaxation in our DFT code, 2 runs (78 atoms): 222 to 569 s each on 8 vCPUs (AMD EPYC).", "rev-vdW-DF2 single point in our DFT code, 2 runs (78 atoms): 85 to 126 s each on 16 vCPUs (AMD EPYC, Intel Xeon).", "vdW-DF2 relaxation in our DFT code, 2 runs (78 atoms): 442 to 749 s each on 8 vCPUs (AMD EPYC).", "vdW-DF2 single point in our DFT code, 2 runs (78 atoms): 112 to 130 s each on 16 vCPUs (AMD EPYC)."]}